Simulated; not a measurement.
{"material": "amorphous SiO₂/largely crystalline HfO₂ with an oxide layer of 75% Ge and 25% Sr", "family": "dipole layers between amorphous silica and largely crystalline hafnia", "design": {"dopant": "Ge", "codopant": "Sr", "share": 25}, "added_cations_1e14_per_cm2": {"Ge": 5.44, "Sr": 1.81}, "method": "Learned potentials made this structure. NEP89 quenched the two films, and PET-MAD relaxed them, and then, with every mass set to 25 u, melted the middle of the stack at 5000 K, held it at 3200 K for 4.5 ps, cooled it to 1400 K in 9 ps and then to 100 K, and relaxed it. r²SCAN at 500 eV (PAW, Γ point, dipole correction) then relaxed it for up to 12 steps, towards 0.12 eV/Å. Atoms tagged 0 stayed where the potentials put them, and those tagged 2 moved as one body. The undoped stacks' and crystalline oxides' values were calculated beforehand in the DFT code, with the same PAW files. A threshold shift is the vacuum step of a blank, which is the same stack with a layer of HfO₂, less this stack's.", "check_against_measurements": "This method missed its check: for six elements, differences between mean shifts were 0.32 V off, where 0.25 was allowed and predicting no change gives 0.44. That supports a large change's direction, and not its size. The other quantities are unchecked. No measured shift was compared for Ge. Measured with Sr alone, in other stacks: the most negative of five caps of unknown dose (Kirsch et al., Applied Physics Letters, 2008), whose shifts were 0.25 to 0.6 V in size (Sivasubramani et al., VLSI Symposium 2007).", "limits": "There is no silicon channel, gate metal or fixed charge, and the layer was put at the interface by hand. The potentials have no explicit long-range electrostatics. PET-MAD's energies favour large dipoles more than r²SCAN's do, so it probably exaggerates differences between layers. The slab's free faces can set its gap. The melt's height is fixed by an assumed volume for each oxide, which the added thickness mostly repeats.", "note": "This is one small glass. Its step scatters from glass to glass by 0.6 to 1.2 V, depending on the layer, so only the mean of many is a prediction. A state's shares are as the DFT code divides it among the atoms, and another division would give other shares.", "zero_of_the_shifts": "The blank only adds HfO₂ to HfO₂, which should shift nothing, yet its vacuum step lies 0.26 ± 0.05 V from that of the stack with no layer, for an unknown cause. So the zero of these shifts is unsure by about that much, and those from the blank were mostly more negative than the measured ones.", "threshold_shift_of_all_cells_V": {"mean": -0.5, "standard_error": 0.07, "cells": 128, "mean_from_the_stack_with_no_layer": -0.235}, "r2SCAN": {"vacuum_step_hafnia_less_silica_eV": -1.569, "slab_gap_eV": 4.125, "highest_filled_state_shares": {"O": 0.95, "Si": 0.0, "Hf": 0.05, "Ge": 0.0, "Sr": 0.0}, "lowest_empty_state_shares": {"O": 0.65, "Si": 0.02, "Hf": 0.07, "Ge": 0.22, "Sr": 0.04}, "threshold_shift_V": -0.057, "largest_force_left_eV_per_angstrom": 0.331, "dopants": {"Ge": {"effective_coordination_number": 4.09, "oxygen_bond_angstrom": 1.763, "share_of_its_oxygens_on_Si": 0.28, "share_of_its_oxygens_on_Hf": 0.44}, "Sr": {"effective_coordination_number": 5.4, "oxygen_bond_angstrom": 2.593, "share_of_its_oxygens_on_Si": 0.27, "share_of_its_oxygens_on_Hf": 0.64}}, "Si_O_Si_bridges": 44, "oxygens_on_one_Si": 8, "O_O_bonds": 0}, "structure_from_the_learned_potentials": {"cell_angstrom": [10.5, 10.5, 29.0], "elements": "O Si O O O O O O O O O O O Si Si Si O O Si Si O O O O Si Si O Si Si O Si O Si O O O O Si O Si Si O O O Si O O O O O Si O O O O O O O Si O Si O Si O O Si Si Si Si O O O O Hf O O O Hf O O O Hf O O Hf O O Hf Hf O O Hf O O O O Hf O O O O Hf Hf O Hf O Hf Hf O Hf O O O Hf O O Hf O O Hf O O O Hf Hf O Hf O O O O Hf Hf O O Hf O O O O O Hf O O Ge O Sr O Ge Ge O O O O Ge O Ge O O O Sr O Ge O O O", "tags": "1001100011101111001100100000111001101100011111010110100111100001110011001211212221112211222111111221212222212112122211212211211122122112211122211111111111111111111111", "positions_angstrom": [[6.844, 7.693, 12.737], [8.002, 7.991, 5.991], [7.133, 3.147, 7.362], [8.017, 6.491, 9.425], [1.286, 6.617, 10.654], [8.863, 3.274, 5.454], [6.727, 7.056, 5.604], [1.797, 2.548, 8.441], [9.542, 7.029, 11.908], [4.78, 6.074, 12.662], [5.94, 5.31, 10.39], [3.029, 1.208, 6.527], [8.722, 0.756, 10.807], [4.247, 9.906, 12.074], [7.755, 2.004, 11.066], [5.401, 7.346, 13.418], [7.755, 9.486, 5.329], [6.931, 1.698, 5.105], [4.807, 4.944, 11.505], [1.435, 10.288, 12.699], [6.109, 5.636, 7.737], [7.339, 0.576, 7.465], [8.483, 3.453, 11.181], [2.779, 5.827, 8.342], [5.842, 5.8, 6.15], [6.678, 1.872, 8.232], [9.803, 2.257, 7.91], [6.895, 0.259, 5.907], [4.545, 8.789, 9.363], [1.236, 6.906, 13.445], [0.548, 6.385, 12.085], [10.271, 7.116, 8.122], [10.006, 3.238, 6.591], [0.328, 2.769, 10.507], [5.043, 3.492, 12.218], [5.298, 10.439, 5.909], [9.873, 2.63, 13.147], [5.517, 2.136, 13.047], [10.113, 4.796, 7.037], [2.876, 5.554, 6.743], [8.895, 7.682, 8.78], [6.793, 2.085, 9.799], [8.137, 5.459, 13.863], [4.974, 9.708, 10.642], [9.877, 10.185, 10.457], [8.472, 3.758, 16.236], [8.03, 8.326, 7.576], [3.398, 5.15, 10.737], [1.516, 6.285, 6.158], [2.667, 9.806, 11.79], [10.008, 3.457, 11.719], [4.183, 9.732, 8.074], [4.568, 0.869, 12.665], [0.881, 2.665, 5.942], [4.234, 6.1, 6.019], [9.252, 8.853, 9.831], [4.558, 8.721, 13.178], [3.334, 7.83, 9.832], [2.684, 6.345, 9.877], [3.01, 3.944, 6.549], [10.464, 6.344, 6.698], [6.355, 4.455, 5.335], [4.367, 0.51, 7.112], [0.237, 4.795, 12.144], [0.39, 0.407, 9.406], [6.425, 6.281, 9.184], [2.219, 2.569, 6.861], [7.271, 3.165, 5.749], [0.428, 2.0, 9.088], [5.77, 7.765, 9.133], [9.401, 7.14, 5.692], [5.075, 1.674, 8.015], [7.444, 7.364, 20.278], [9.158, 10.149, 23.467], [3.862, 7.536, 20.212], [4.252, 0.086, 18.653], [5.658, 8.686, 22.074], [7.679, 8.781, 18.682], [2.158, 0.909, 21.887], [2.159, 3.434, 22.075], [7.409, 0.943, 23.843], [9.086, 1.012, 19.76], [0.241, 1.98, 15.678], [7.092, 5.112, 19.174], [7.407, 7.567, 22.363], [3.907, 6.193, 23.835], [3.903, 2.062, 20.283], [0.396, 3.184, 17.739], [2.159, 10.151, 23.468], [3.91, 9.001, 23.895], [9.156, 0.903, 21.884], [5.637, 1.197, 19.651], [9.066, 1.928, 17.962], [8.132, 6.69, 16.318], [2.119, 7.092, 18.247], [3.775, 4.157, 16.241], [7.574, 3.448, 18.145], [3.909, 0.943, 23.838], [2.159, 8.684, 22.076], [5.789, 8.32, 18.538], [5.659, 6.16, 21.882], [2.404, 5.745, 19.785], [3.908, 2.318, 22.368], [9.158, 3.429, 22.079], [5.658, 4.902, 23.464], [7.405, 3.753, 23.894], [3.907, 7.57, 22.365], [0.515, 8.248, 18.619], [7.407, 9.001, 23.89], [3.735, 8.554, 18.247], [4.179, 4.937, 19.896], [0.41, 3.75, 23.894], [0.383, 7.007, 20.235], [5.659, 10.152, 23.467], [9.16, 8.68, 22.076], [0.406, 6.191, 23.844], [8.981, 5.938, 19.8], [1.459, 4.244, 19.087], [9.162, 6.153, 21.883], [2.301, 1.015, 19.596], [2.153, 6.158, 21.885], [3.909, 3.752, 23.893], [0.43, 1.81, 20.149], [1.826, 8.017, 15.147], [0.408, 7.564, 22.369], [1.966, 9.574, 19.121], [5.514, 6.354, 19.639], [7.456, 2.375, 20.152], [0.409, 9.0, 23.895], [7.408, 6.194, 23.835], [1.971, 1.873, 17.861], [2.158, 4.902, 23.467], [7.407, 2.316, 22.369], [7.236, 10.4, 19.707], [0.805, 4.669, 16.429], [0.409, 2.315, 22.368], [5.658, 3.435, 22.073], [9.421, 4.272, 18.837], [5.525, 6.915, 14.982], [3.009, 6.285, 15.32], [5.661, 0.909, 21.886], [9.158, 4.901, 23.467], [0.406, 0.941, 23.839], [4.551, 6.495, 17.716], [8.402, 7.094, 13.183], [3.167, 8.878, 16.359], [8.276, 1.556, 15.12], [7.01, 1.73, 12.468], [7.74, 5.193, 15.549], [2.252, 4.689, 15.515], [9.05, 8.344, 14.25], [1.67, 1.356, 13.013], [1.442, 9.616, 14.15], [0.103, 9.9, 11.872], [8.998, 8.154, 15.976], [6.229, 4.774, 16.35], [4.714, 5.766, 16.157], [9.668, 9.717, 19.176], [2.048, 3.695, 14.101], [9.165, 7.319, 18.395], [4.12, 1.697, 16.424], [8.13, 9.439, 16.749], [0.847, 2.411, 14.132], [5.734, 2.183, 14.624], [6.02, 2.178, 17.939], [0.231, 8.161, 16.448]]}, "structure_after_r2SCAN": {"cell_angstrom": [10.5, 10.5, 29.0], "elements": "O Si O O O O O O O O O O O Si Si Si O O Si Si O O O O Si Si O Si Si O Si O Si O O O O Si O Si Si O O O Si O O O O O Si O O O O O O O Si O Si O Si O O Si Si Si Si O O O O Hf O O O Hf O O O Hf O O Hf O O Hf Hf O O Hf O O O O Hf O O O O Hf Hf O Hf O Hf Hf O Hf O O O Hf O O Hf O O Hf O O O Hf Hf O Hf O O O O Hf Hf O O Hf O O O O O Hf O O Ge O Sr O Ge Ge O O O O Ge O Ge O O O Sr O Ge O O O", "tags": "1001100011101111001100100000111001101100011111010110100111100001110011001211212221112211222111111221212222212112122211212211211122122112211122211111111111111111111111", "positions_angstrom": [[6.749, 7.82, 12.429], [8.002, 7.991, 5.991], [7.133, 3.147, 7.362], [8.028, 6.483, 9.42], [1.313, 6.707, 10.626], [8.863, 3.274, 5.454], [6.727, 7.056, 5.604], [1.797, 2.548, 8.441], [9.539, 7.129, 11.779], [4.798, 6.054, 12.685], [5.914, 5.365, 10.375], [3.029, 1.208, 6.527], [8.741, 0.808, 10.733], [4.247, 9.983, 11.972], [7.78, 2.051, 11.021], [5.39, 7.437, 13.257], [7.755, 9.486, 5.329], [6.931, 1.698, 5.105], [4.8, 4.964, 11.487], [1.467, 10.43, 12.539], [6.109, 5.636, 7.737], [7.339, 0.576, 7.465], [8.482, 3.512, 11.108], [2.779, 5.827, 8.342], [5.842, 5.8, 6.15], [6.678, 1.872, 8.232], [9.803, 2.257, 7.91], [6.895, 0.259, 5.907], [4.599, 8.802, 9.344], [1.172, 7.008, 13.412], [0.526, 6.486, 12.033], [10.271, 7.116, 8.122], [10.006, 3.238, 6.591], [0.326, 2.814, 10.478], [5.057, 3.496, 12.134], [5.298, 10.439, 5.909], [9.882, 2.753, 13.1], [5.564, 2.182, 12.989], [10.113, 4.796, 7.037], [2.876, 5.554, 6.743], [8.895, 7.682, 8.78], [6.774, 2.111, 9.792], [7.901, 5.612, 13.543], [5.043, 9.755, 10.588], [9.878, 10.214, 10.403], [8.451, 3.82, 15.914], [8.03, 8.326, 7.576], [3.377, 5.17, 10.751], [1.516, 6.285, 6.158], [2.686, 10.007, 11.582], [10.001, 3.547, 11.66], [4.183, 9.732, 8.074], [4.629, 0.888, 12.656], [0.881, 2.665, 5.942], [4.234, 6.1, 6.019], [9.234, 8.888, 9.795], [4.43, 8.732, 13.032], [3.424, 7.818, 9.847], [2.703, 6.368, 9.87], [3.01, 3.944, 6.549], [10.464, 6.344, 6.698], [6.355, 4.455, 5.335], [4.367, 0.51, 7.112], [0.224, 4.892, 12.079], [0.417, 0.422, 9.376], [6.435, 6.302, 9.168], [2.219, 2.569, 6.861], [7.271, 3.165, 5.749], [0.429, 2.015, 9.082], [5.828, 7.8, 9.084], [9.401, 7.14, 5.692], [5.075, 1.674, 8.015], [7.456, 7.721, 20.048], [9.149, 10.528, 23.237], [3.839, 7.889, 19.989], [4.237, 0.412, 18.486], [5.648, 9.064, 21.843], [7.655, 9.102, 18.472], [2.149, 1.287, 21.657], [2.15, 3.812, 21.845], [7.399, 1.321, 23.612], [9.054, 1.344, 19.539], [0.325, 2.142, 15.579], [7.083, 5.414, 19.055], [7.398, 7.945, 22.133], [3.897, 6.572, 23.604], [3.898, 2.425, 20.065], [0.413, 3.492, 17.552], [2.149, 10.529, 23.238], [3.9, 9.38, 23.664], [9.147, 1.281, 21.654], [5.632, 1.563, 19.444], [9.051, 2.248, 17.762], [8.916, 6.558, 15.874], [2.087, 7.439, 17.983], [3.982, 4.403, 15.982], [7.547, 3.8, 17.88], [3.899, 1.322, 23.608], [2.149, 9.062, 21.846], [5.77, 8.634, 18.315], [5.65, 6.538, 21.652], [2.367, 6.114, 19.559], [3.899, 2.697, 22.138], [9.149, 3.807, 21.848], [5.649, 5.281, 23.234], [7.396, 4.131, 23.663], [3.897, 7.948, 22.135], [0.481, 8.612, 18.364], [7.398, 9.379, 23.66], [3.728, 8.887, 18.054], [4.131, 5.294, 19.724], [0.4, 4.128, 23.663], [0.35, 7.39, 19.989], [5.65, 10.53, 23.237], [9.15, 9.058, 21.845], [0.396, 6.57, 23.613], [8.973, 6.277, 19.548], [1.377, 4.616, 18.941], [9.152, 6.531, 21.652], [2.308, 1.35, 19.399], [2.143, 6.536, 21.654], [3.899, 4.131, 23.663], [0.412, 2.146, 19.904], [1.902, 8.205, 15.034], [0.398, 7.942, 22.138], [1.932, 9.923, 18.874], [5.503, 6.659, 19.443], [7.448, 2.723, 19.94], [0.399, 9.378, 23.665], [7.398, 6.572, 23.604], [2.037, 2.258, 17.698], [2.148, 5.28, 23.236], [7.398, 2.694, 22.138], [7.203, 10.748, 19.461], [0.98, 4.87, 16.21], [0.399, 2.693, 22.137], [5.649, 3.814, 21.843], [9.381, 4.665, 18.473], [5.679, 7.151, 14.84], [3.133, 6.51, 15.116], [5.651, 1.288, 21.656], [9.149, 5.279, 23.237], [0.397, 1.319, 23.609], [4.534, 6.765, 17.542], [8.306, 7.262, 12.958], [3.242, 9.176, 16.153], [8.318, 1.58, 15.027], [7.058, 1.769, 12.43], [7.871, 5.318, 15.265], [2.417, 4.892, 15.283], [8.833, 8.565, 14.026], [1.645, 1.5, 12.848], [1.556, 9.75, 13.975], [0.109, 9.951, 11.815], [9.039, 8.29, 15.747], [6.454, 5.205, 16.351], [4.834, 6.035, 16.008], [9.611, 10.044, 18.921], [2.19, 3.77, 13.968], [9.111, 7.624, 18.099], [4.108, 1.884, 16.247], [8.045, 9.52, 16.479], [0.903, 2.556, 14.022], [5.79, 2.296, 14.556], [6.004, 2.505, 17.723], [0.245, 8.563, 16.217]]}, "run_times": ["melt and quench of 2 cells with the learned potential PET-MAD, 64 runs (166 atoms): 2,012 to 7,295 s each on 4 vCPUs (AMD EPYC, Intel Xeon).", "r²SCAN relaxation, 128 runs (166 atoms): 103 to 1,021 s each on 16 vCPUs (AMD EPYC, Intel Xeon).", "HSE06 single point, 4 runs (166 atoms): 735 to 802 s each on 16 vCPUs (AMD EPYC, Intel Xeon)."]}